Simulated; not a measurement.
{"formula": "ScCoRuAl", "space_group": "F-43m", "property": "Bader charges", "method": {"name": "r²SCAN, with Bader's analysis of the density", "program": "our DFT code", "known_error": "In our tests on over 100 crystals, our DFT code's and VASP's mean charges of an element differed by 0.01 e in the median, and by about 0.3 e at most, in perchlorates, where our DFT code's match a calculation with all the electrons."}, "notes": ["A Bader charge is not an oxidation state: in a salt it's usually smaller, and in an alloy it also counts how the atoms share the space.", "Our own script averages the atoms' charges, and gives any maximum of the density on a bond between two like atoms of a non-metal or metalloid to those atoms.", "Electrons between the atoms, as in an electride, count as an atom's unless the density has a maximum there.", "The remaining notes are on the crystal's structure and ground state.", "r²SCAN puts the magnetic metals Cr, Fe and Co too low in energy beside many of their compounds, so one that has been made can seem unstable, most of all where that element is among its competing phases.", "r²SCAN can give a metal moments that are too large, or that the real one lacks, and can choose the wrong order."], "values": {"mean_charges_e": {"Sc": 1.49, "Co": -0.95, "Ru": -2.07, "Al": 1.53}, "mean_basin_volumes_Å3": {"Sc": 9.4, "Co": 16.3, "Ru": 23.3, "Al": 7.7}}, "structure": {"cell": {"a": 6.097}, "sites": [["Sc", "4a", 0, 0, 0], ["Co", "4c", 0.25, 0.25, 0.25], ["Ru", "4d", 0.75, 0.75, 0.75], ["Al", "4b", 0.5, 0.5, 0.5]], "relaxed_in": "r²SCAN", "starting_structure": "a calculated one from the Open Quantum Materials Database"}, "ground_state": {"method": "r²SCAN", "program": "our DFT code", "energy_above_hull_meV_per_atom": 54, "magnetic_order": "antiferromagnetic"}, "run_times": {"this_property": ["Our DFT code, r²SCAN single point with Bader charges, 2 runs (8 atoms, 2,048 k-points, spin-polarised): 31 to 55 s each on 16 vCPUs (AMD EPYC)."]}}